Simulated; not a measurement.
{"title": "On α-AlF₃(11-20), one Al atom takes 1 H in exchange for the surface's halide", "sort": "ligand exchange", "process": "A model of a step in thermal atomic layer etching. Materials and reagents are varied systematically, so this pair needn't be a known or workable etch.", "surface": "α-AlF₃(11-20). The reacting atom is one of the top Al atoms, chosen for its low coordination. It starts with 5 F as neighbours, of which 1 F is terminal.", "notation": "Each energy is that of its equation's right side less the left, so it's negative where energy is released. What isn't in square brackets is a gas.", "series": [{"series": "On fluorides and fluorinated surfaces, a metal atom takes 1 H in exchange for the surface's halide", "what_changes": "the surface", "here": "α-AlF₃(11-20)"}, {"series": "On surfaces of AlF₃, a metal atom takes 1 H in exchange for the surface's halide", "what_changes": "the face or the site", "here": "α-AlF₃(11-20)"}, {"series": "On α-AlF₃(11-20), one Al atom takes 1 of an anionic ligand in exchange for the surface's halide", "what_changes": "the ligand", "here": "H"}, {"series": "On α-AlF₃(11-20), one Al atom takes one H after another", "what_changes": "their number", "here": 1}], "method": {"slab": "The slab was cut from the crystal, at r²SCAN+rVV10's lattice, as a stoichiometric and nonpolar one whose ending the learned potential PET-MAD chose. Both its sides were relaxed in r²SCAN+rVV10 before its lowest atoms were held. For this record DFT relaxed all but the 20 held atoms of the slab's 128 (Al₃₂F₉₆), in a periodic cell of 11.85 by 12.49 Å at 69° (1.39 nm²) that is 30 Å high.", "dft": "Plane-wave PAW DFT in our DFT code, with a cutoff of 570 eV (around which the plane waves fade out), the Γ point alone, Gaussian smearing of 0.02 eV and a dipole correction. Each gas is one molecule in a box, at the same cutoff. Structures were converged on r²SCAN+rVV10's own forces, to 0.03 eV/Å unless a doubt says otherwise, by our optimiser, in which a learned potential only chooses the next point. Each energy is then a single point with a search for lower electronic states, magnetic ones included. The values in HSE06-D3(BJ), rev-vdW-DF2, RPBE and ωB97M-V are such single points on r²SCAN+rVV10's structures, and not those methods' own minima or saddles. RPBE has no dispersion term, so can put a state that dispersion binds, as it does a large adsorbed molecule, far too high.", "search": "Each changed surface was searched with the potential PET-MAD-S 1.6, learned from r²SCAN without spin, with D3(BJ) added, in 144 to 480 relaxations from random starts, short hot dynamics, ligands placed anew and hops of anions. Only forms in which every ligand is whole and bonded to the reacting atom, and no other metal atom has moved by over 1.6 Å, were counted. Those counts include a deeper search, from new starts and with more moves of anions, for the surface without its Al atom and 3 F. The vacancy was also searched without the limit on moves. Molecules' shapes and spins were searched with the learned potential OrbMol-v2. DFT relaxed the lowest one or few of each, and its own lowest is given. A lower form may exist.", "crystal": "The bulk crystal is AlF₃ in the space group R-3c, relaxed in r²SCAN+rVV10, with a 5×5×5 mesh of k-points."}, "known_errors": ["This sort missed our check against the temperatures at which chlorosilanes and TiCl₄ begin to etch fluoride powders, which tests only an order. Over 17 cases, the energy of an atom's whole removal from one flat face in r²SCAN+rVV10 put 28 of 38 like pairs (74%) in the measured order, where the mark was 75% and chance gives 50%. Those cases rest on seven slabs, and no other ligand or sort of surface was tested.", "A search with twice the effort and another seed led DFT to a form of one of the changed surfaces over 0.1 eV lower in 11 of 46 repeated cases (by up to 1.33 eV). Those repeats were made without any deeper search. On halides, slabs with 1.5 to 2.1 times the atoms changed 12 cases' energies by 0.076 eV on average (2.1% of their mean size), and by at most 0.22. VASP, on the same structures and where it found the same total moments, changed 26 cases' energies by 0.035 eV on average (1.3% of their mean size), and by at most 0.18. A finer k-mesh changed 24 cases' energies by 0.007 eV on average (0.2% of their mean size), and by at most 0.08.", "With two or more ligands on the atom, one search alone can miss a far lower form. ", "Molecules and crystals passed our check of the changes between like cases, against measured or tabulated enthalpies, which include the vibrations that these energies lack. r²SCAN+rVV10's mean errors, with their shares of the enthalpies' mean size, were 0.17 eV (5%) for 19 sublimations of halides, 0.10 eV (9%) for 13 gaseous dimers and adducts, 0.31 eV (33%) for 9 gas reactions that each exchange two to four F for Cl (half of it from InF₃ alone) and 0.33 eV (35%) for 4 reactions that form gaseous acetylacetonates. In the first two groups its values mostly lie above the enthalpies. On r²SCAN+rVV10's structures the four shares were 4, 8, 50 and 52% in HSE06-D3(BJ); 11, 10, 39 and 46% in rev-vdW-DF2; 43, 42, 41 and 53% in RPBE; 4, 5, 35 and 24% in ωB97M-V.", "Energies are electronic ones, extrapolated to no smearing, with no zero-point, thermal or entropy terms and no spin–orbit coupling. They hold for this slab and coverage, and the slab's size wasn't varied for this case.", "These are differences between minima. No barrier was calculated, nor any decomposition of the ligands, and each gas is the one written molecule, though some would condense or form larger ones."], "values": [{"quantity": "energy to take up the last ligand from its acid", "definition": "[the starting surface] + H₂ → [the surface with 1 H on its Al atom and 1 F fewer] + HF", "eV": {"r²SCAN+rVV10": 1.78, "HSE06-D3(BJ)": 1.56, "rev-vdW-DF2": 1.63, "RPBE": 1.5, "ωB97M-V": 1.64}, "agreement": "The 4 methods with dispersion agree on the sign, and span 0.22 eV, or 12% of r²SCAN+rVV10's value. RPBE, without dispersion, has the same sign as r²SCAN+rVV10."}, {"quantity": "energy for the atom to leave with its ligands", "definition": "[the surface with 1 H on its Al atom and 1 F fewer] → [the surface without its Al atom and 3 F] + AlHF₂", "eV": {"r²SCAN+rVV10": 4.13, "HSE06-D3(BJ)": 3.79, "rev-vdW-DF2": 3.41, "RPBE": 2.16, "ωB97M-V": 3.92}, "agreement": "The 4 methods with dispersion agree on the sign, and span 0.72 eV, or 17% of r²SCAN+rVV10's value. RPBE, without dispersion, has the same sign as r²SCAN+rVV10."}, {"quantity": "energy for the atom to leave as its plain halide", "definition": "[the starting surface] → [the surface without its Al atom and 3 F] + AlF₃", "eV": {"r²SCAN+rVV10": 4.28, "HSE06-D3(BJ)": 3.91, "rev-vdW-DF2": 3.52, "RPBE": 2.24, "ωB97M-V": 4.06}, "agreement": "The 4 methods with dispersion agree on the sign, and span 0.76 eV, or 18% of r²SCAN+rVV10's value. RPBE, without dispersion, has the same sign as r²SCAN+rVV10."}, {"quantity": "energy of the whole removal from this site", "definition": "[the starting surface] + H₂ → [the surface without its Al atom and 3 F] + AlHF₂ + HF", "eV": {"r²SCAN+rVV10": 5.9, "HSE06-D3(BJ)": 5.35, "rev-vdW-DF2": 5.04, "RPBE": 3.66, "ωB97M-V": 5.57}, "agreement": "The 4 methods with dispersion agree on the sign, and span 0.86 eV, or 15% of r²SCAN+rVV10's value. RPBE, without dispersion, has the same sign as r²SCAN+rVV10."}, {"quantity": "energy of the vacancy's healing", "definition": "[the surface without its Al atom and 3 F] → [the surface without its Al atom and 3 F, with its other metal atoms free to change sites]", "eV": {"HSE06-D3(BJ)": -0.85, "rev-vdW-DF2": -0.84, "RPBE": -0.67, "ωB97M-V": -0.92}}, {"quantity": "energy of the whole removal from the bulk crystal", "definition": "[one Al atom's share of the bulk crystal] + H₂ → AlHF₂ + HF", "eV": {"r²SCAN+rVV10": 5.05, "HSE06-D3(BJ)": 4.58, "rev-vdW-DF2": 4.35, "RPBE": 3.24, "ωB97M-V": 4.76}, "agreement": "The 4 methods with dispersion agree on the sign, and span 0.70 eV, or 14% of r²SCAN+rVV10's value. RPBE, without dispersion, has the same sign as r²SCAN+rVV10."}, {"quantity": "dimerisation energy of the product", "definition": "2 AlHF₂ → (AlHF₂)₂", "eV": {"r²SCAN+rVV10": -2.13, "HSE06-D3(BJ)": -1.97, "rev-vdW-DF2": -1.81, "RPBE": -1.52, "ωB97M-V": -2.0}, "agreement": "The 4 methods with dispersion agree on the sign, and span 0.32 eV, or 15% of r²SCAN+rVV10's value. RPBE, without dispersion, has the same sign as r²SCAN+rVV10."}, {"quantity": "energy to take up the last ligand from another reagent", "definition": "[the starting surface] + SiH₄ → [the surface with 1 H on its Al atom and 1 F fewer] + SiH₃F", "eV": {"r²SCAN+rVV10": 0.62, "HSE06-D3(BJ)": 0.57, "rev-vdW-DF2": 0.53, "RPBE": 0.53, "ωB97M-V": 0.54}, "agreement": "The 4 methods with dispersion agree on the sign, and span 0.09 eV, or 15% of r²SCAN+rVV10's value. RPBE, without dispersion, has the same sign as r²SCAN+rVV10."}, {"quantity": "energy of the whole removal from this site by that reagent", "definition": "[the starting surface] + SiH₄ → [the surface without its Al atom and 3 F] + AlHF₂ + SiH₃F", "eV": {"r²SCAN+rVV10": 4.75, "HSE06-D3(BJ)": 4.35, "rev-vdW-DF2": 3.94, "RPBE": 2.69, "ωB97M-V": 4.46}, "agreement": "The 4 methods with dispersion agree on the sign, and span 0.81 eV, or 17% of r²SCAN+rVV10's value. RPBE, without dispersion, has the same sign as r²SCAN+rVV10."}], "notes": ["The energies of leaving and removal are to the vacancy at the atom's own site. Adding the energy of healing gives them once its neighbours have moved."], "states": {"about": "All of these are r²SCAN+rVV10's, unless a key names another method. An atom's number is its place in the cell, and a bonded neighbour is any atom within about 1.3 times the sum of the covalent radii. A slab's gap and edges are those of the whole thin slab at its k-points, surface states and underside included, so they aren't the material's own. Where a molecule has no bound empty level, its LUMO is a state of its box. The dipole is the whole cell's, and is positive where its positive end is on top. Numbers differ from state to state. Positions are those of the reacting atom, its ligands and their bonded neighbours, or of the atoms around a vacancy, with the vacuum along +z.", "each": [{"state": "the starting surface", "formula": "Al₃₂F₉₆", "bonded_neighbours_Å": {"Al32": "F117 1.64, F90 1.76, F87 1.79, F86 1.81, F102 1.83"}, "bonds_that_tie_it_to_the_surface_Å": {"Al32": [1.76, 1.79, 1.81, 1.83]}, "bader_charges_e": {"Al32": 2.65}, "gap_eV": {"r²SCAN+rVV10": 7.12, "HSE06-D3(BJ)": 8.54}, "band_edges_from_the_vacuum_eV": {"r²SCAN+rVV10": {"highest_filled": -10.54, "lowest_empty": -3.43}, "HSE06-D3(BJ)": {"highest_filled": -11.74, "lowest_empty": -3.2}}, "dipole_e_Å": 0.0, "positions_Å": "Al32 2.21 5.83 14.37; F86 1.20 7.26 14.83; F87 0.74 5.15 13.60; F90 2.78 6.72 12.96; F102 3.07 4.34 13.75; F117 3.17 5.92 15.69"}, {"state": "the surface with 1 H on its Al atom and 1 F fewer", "formula": "Al₃₂HF₉₅", "bonded_neighbours_Å": {"Al32": "H128 1.56, F90 1.79, F87 1.80, F86 1.83, F117 1.86"}, "bonds_that_tie_it_to_the_surface_Å": {"Al32": [1.79, 1.8, 1.83, 1.86]}, "ligands'_bonds_to_metal_atoms_Å": ["H: H128–Al32 1.56"], "rise_from_its_starting_place_Å": 0.08, "bader_charges_e": {"Al32": 2.54, "H128": -0.71}, "gap_eV": {"r²SCAN+rVV10": 5.94, "HSE06-D3(BJ)": 6.86}, "band_edges_from_the_vacuum_eV": {"r²SCAN+rVV10": {"highest_filled": -9.19, "lowest_empty": -3.25}, "HSE06-D3(BJ)": {"highest_filled": -9.87, "lowest_empty": -3.01}}, "dipole_e_Å": 0.11, "positions_Å": "Al32 2.17 5.81 14.45; F86 1.18 7.30 14.83; F87 0.73 5.15 13.59; F90 2.80 6.70 13.04; F117 3.10 4.34 13.78; H128 2.84 5.74 15.85"}, {"state": "H₂", "formula": "H₂", "bonded_neighbours_Å": {"H1": "H2 0.74"}, "bader_charges_e": {"H1": 0.0, "H2": 0.0}}, {"state": "HF", "formula": "HF", "bonded_neighbours_Å": {"H1": "F2 0.92"}, "bader_charges_e": {"H1": 0.72, "F2": -0.72}}, {"state": "the surface without its Al atom and 3 F", "formula": "Al₃₁F₉₃", "other_starts_relaxed_by_dft_lie_higher_by_eV": [0.06, 0.1, 0.26, 0.53], "bonded_neighbours_Å": {"F113": "Al21 1.68", "F85": "Al16 1.67", "Al21": "F113 1.68, F88 1.82, F90 1.83, F87 1.83, F101 1.85, F89 1.87", "Al30": "F112 1.61, F73 1.71, F83 1.71, F108 1.75", "Al24": "F116 1.61, F106 1.71, F98 1.71, F104 1.71"}, "gap_eV": {"r²SCAN+rVV10": 6.67, "HSE06-D3(BJ)": 8.06}, "dipole_e_Å": 0.44, "positions_Å": "Al21 15.94 7.26 12.10; Al24 15.96 2.72 14.42; Al30 12.26 8.63 14.19; F85 12.39 5.20 13.55; F113 14.55 6.82 12.94"}, {"state": "AlHF₂", "formula": "AlHF₂", "bonded_neighbours_Å": {"Al1": "H2 1.56, F4 1.64, F3 1.64"}, "bader_charges_e": {"Al1": 2.47, "H2": -0.71, "F3": -0.88, "F4": -0.88}, "homo_lumo_gap_eV": {"r²SCAN+rVV10": 7.74, "HSE06-D3(BJ)": 8.41}, "positions_Å": "Al1 7.79 8.23 8.02; H2 7.16 8.64 9.38; F3 8.86 6.99 7.92; F4 7.42 9.01 6.63"}, {"state": "AlF₃", "formula": "AlF₃", "bonded_neighbours_Å": {"Al1": "F4 1.63, F3 1.63, F2 1.63"}, "bader_charges_e": {"Al1": 2.6, "F4": -0.87}}, {"state": "the surface without its Al atom and 3 F, with its other metal atoms free to change sites", "formula": "Al₃₁F₉₃", "other_starts_relaxed_by_dft_lie_higher_by_eV": [0.0, 0.1], "bonded_neighbours_Å": {"F88": "Al30 1.76, Al21 1.79", "F85": "Al16 1.80, Al30 1.84", "Al30": "F113 1.63, F88 1.76, F73 1.78, F85 1.84, F83 1.87", "F100": "Al24 1.64", "Al27": "F111 1.62, F108 1.68, F109 1.72, F107 1.72"}, "gap_eV": {"r²SCAN+rVV10": 6.77, "HSE06-D3(BJ)": 8.18}, "dipole_e_Å": 0.13}, {"state": "(AlHF₂)₂", "formula": "Al₂H₂F₄", "bonded_neighbours_Å": {"Al1": "H2 1.55, F3 1.64, F4 1.81, F8 1.81", "Al5": "H6 1.55, F7 1.64, F4 1.81, F8 1.81"}, "bader_charges_e": {"Al1": 2.51, "Al5": 2.51, "H6": -0.73, "F8": -0.91}}, {"state": "SiH₄", "formula": "SiH₄", "bonded_neighbours_Å": {"Si1": "H2 1.48, H4 1.48, H3 1.48, H5 1.48"}, "bader_charges_e": {"Si1": 2.77, "H5": -0.69}}, {"state": "SiH₃F", "formula": "SiH₃F", "bonded_neighbours_Å": {"Si1": "H3 1.48, H2 1.48, H4 1.48, F5 1.60"}, "bader_charges_e": {"Si1": 2.96, "H4": -0.7, "F5": -0.87}}]}, "run_times": ["r²SCAN+rVV10 relaxation in our DFT code, with the learned potential PET-MAD choosing the steps, 10 runs (124 to 128 atoms): 43 to 155 s each on 16 vCPUs (AMD EPYC, Intel Xeon).", "r²SCAN+rVV10 single point in our DFT code, with a search for lower electronic states, 10 runs (124 to 128 atoms): 46 to 117 s each on 16 vCPUs (AMD EPYC, Intel Xeon).", "search for low forms with the learned potential PET-MAD and D3(BJ), 5 runs (124 to 128 atoms): 1,160 to 3,736 s each on 16 vCPUs (AMD EPYC, Intel Xeon).", "search for low forms with the learned potential PET-MAD and D3(BJ) (128 atoms): 2,065 s on 32 vCPUs (Intel Xeon).", "rev-vdW-DF2 single point in our DFT code, with a search for lower electronic states, 4 runs (124 to 128 atoms): 34 to 92 s each on 16 vCPUs (AMD EPYC, Intel Xeon).", "RPBE single point in our DFT code, with a search for lower electronic states, 4 runs (124 to 128 atoms): 24 to 78 s each on 16 vCPUs (AMD EPYC, Intel Xeon).", "HSE06-D3(BJ) single point in our DFT code, with a search for lower electronic states, 3 runs (124 to 128 atoms): 11 s each on one H200.", "ωB97M-V single point in our DFT code, with a search for lower electronic states, 3 runs (124 to 128 atoms): 23 to 42 s each on one H200.", "HSE06-D3(BJ) single point in our DFT code, with a search for lower electronic states (128 atoms): 206 s on 16 vCPUs (AMD EPYC).", "ωB97M-V single point in our DFT code, with a search for lower electronic states (128 atoms): 1,140 s on 16 vCPUs (Intel Xeon).", "search for a molecule's low forms with the learned potential OrbMol-v2, 7 runs (2 to 7 atoms): 13 to 25 s each on 8 vCPUs (AMD EPYC).", "r²SCAN+rVV10 relaxation of a molecule in our DFT code, with the learned potential OrbMol-v2 choosing the steps, 7 runs (2 to 8 atoms): 10 to 87 s each on 16 vCPUs (AMD EPYC, Intel Xeon).", "r²SCAN+rVV10 single point of a molecule in our DFT code, with a search for lower electronic states, 7 runs (2 to 8 atoms): 29 to 86 s each on 8 vCPUs (AMD EPYC, Intel Xeon).", "rev-vdW-DF2 single point of a molecule in our DFT code, with a search for lower electronic states, 7 runs (2 to 8 atoms): 16 to 55 s each on 8 vCPUs (AMD EPYC, Intel Xeon).", "RPBE single point of a molecule in our DFT code, with a search for lower electronic states, 7 runs (2 to 8 atoms): 8 to 28 s each on 8 vCPUs (AMD EPYC, Intel Xeon).", "HSE06-D3(BJ) single point of a molecule in our DFT code, with a search for lower electronic states, 6 runs (2 to 5 atoms): 19 to 44 s each on 8 vCPUs (AMD EPYC, Intel Xeon).", "ωB97M-V single point of a molecule in our DFT code, with a search for lower electronic states, 6 runs (2 to 5 atoms): 63 to 215 s each on 8 vCPUs (AMD EPYC, Intel Xeon).", "HSE06-D3(BJ) single point of a molecule in our DFT code, with a search for lower electronic states (8 atoms): 63 s on 16 vCPUs (Intel Xeon).", "ωB97M-V single point of a molecule in our DFT code, with a search for lower electronic states (8 atoms): 120 s on 16 vCPUs (AMD EPYC).", "r²SCAN+rVV10 single point of the bulk crystal in our DFT code, with a search for lower electronic states (8 atoms): 4 s on 16 vCPUs (AMD EPYC).", "rev-vdW-DF2 single point of the bulk crystal in our DFT code, with a search for lower electronic states (8 atoms): 4 s on 16 vCPUs (AMD EPYC).", "RPBE single point of the bulk crystal in our DFT code, with a search for lower electronic states (8 atoms): 3 s on 16 vCPUs (AMD EPYC).", "HSE06-D3(BJ) single point of the bulk crystal in our DFT code, with a search for lower electronic states (8 atoms): 42 s on 16 vCPUs (AMD EPYC).", "ωB97M-V single point of the bulk crystal in our DFT code, with a search for lower electronic states (8 atoms): 23 s on one H200."]}